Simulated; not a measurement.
{"series": "ZrO2 with 2 Al on cation sites and 2 X on anion sites, in a cell of 32 formula units, stress-free", "what_changes": "the element X", "about": "These values are gathered from the members' own records, and the series may have further members that aren't given here. A pair of members is compared in the methods that have both. The methods disagree on it if two put it in opposite orders, each by more than any stated margin, and it's otherwise too close to tell if one is within that margin. Signs are counted likewise. A percentage is null where the mean size is within the margin. Agreement between methods doesn't show that they're right.", "quantities": [{"quantity": "the monoclinic (P2₁/c) phase's energy over the polar phase's, in meV per formula unit", "methods_and_checks": ["DFT, from structures that the learned potential PET-MAD proposed. Each semilocal functional has its own relaxations, and any other method is a single point on those of r²SCAN+rVV10. The nearest checks against measurements follow, for r²SCAN+rVV10. The tetragonal phase's energy over the monoclinic's at 0 K, against the heats of that change in hot HfO2 and ZrO2: 28% too high on 2 values (mark 30%); the change is 98% off. This missed our marks. Whether the dopants with which one lab found a high remanent polarisation (Y, La, Sr, Ba, Nd, Sm and Er) favour polar over monoclinic HfO2, at 6.25%, more than those with a low one (Al, Ga, In, Mg, Co and Ni): 42 of 42 pairs go the right way. This met our marks. The order within either group wasn't tested. Which way HfO2's phases move with more Y, Sr, Ba, Mg or Ce, against experiment: 5 of 6 go the right way. This met our marks. The wrong one is Mg's."], "members": [{"member": "F", "r²SCAN+rVV10": -32.6, "r²SCAN": -47.3, "PBEsol": -49.7, "LDA": -37.4, "HSE06": -60.4}, {"member": "Cl", "r²SCAN+rVV10": -29.4, "r²SCAN": -43.0, "PBEsol": -45.7, "LDA": -35.0, "HSE06": -56.1}, {"member": "H", "r²SCAN+rVV10": -20.6, "r²SCAN": -37.1, "PBEsol": -39.8, "LDA": -28.0, "HSE06": -52.8}], "agreement": {"margin": 2.0, "all methods": {"on_each_member's_sign": {"agree": 3, "disagree": 0}, "on_each_pair's_order": {"agree": 3, "disagree": 0}}, "r²SCAN against r²SCAN+rVV10": {"on_each_member's_sign": {"agree": 3, "disagree": 0}, "on_each_pair's_order": {"agree": 3, "disagree": 0}, "mean_difference": -14.9, "mean_absolute_difference_as_percent_of_the_mean_size": 54.2, "mean_absolute_difference_in_changes_between_members_as_percent_of_their_mean_size": 24.2}, "PBEsol against r²SCAN+rVV10": {"on_each_member's_sign": {"agree": 3, "disagree": 0}, "on_each_pair's_order": {"agree": 3, "disagree": 0}, "mean_difference": -17.5, "mean_absolute_difference_as_percent_of_the_mean_size": 63.7, "mean_absolute_difference_in_changes_between_members_as_percent_of_their_mean_size": 24.2}, "LDA against r²SCAN+rVV10": {"on_each_member's_sign": {"agree": 3, "disagree": 0}, "on_each_pair's_order": {"agree": 3, "disagree": 0}, "mean_difference": -5.93, "mean_absolute_difference_as_percent_of_the_mean_size": 21.5, "mean_absolute_difference_in_changes_between_members_as_percent_of_their_mean_size": 21.7}, "HSE06 against r²SCAN+rVV10": {"on_each_member's_sign": {"agree": 3, "disagree": 0}, "on_each_pair's_order": {"agree": 3, "disagree": 0}, "mean_difference": -28.9, "mean_absolute_difference_as_percent_of_the_mean_size": 105.0, "mean_absolute_difference_in_changes_between_members_as_percent_of_their_mean_size": 45.8}}}, {"quantity": "the tetragonal (P4₂/nmc) phase's energy over the polar phase's, in meV per formula unit", "methods_and_checks": ["DFT, from structures that the learned potential PET-MAD proposed. Each semilocal functional has its own relaxations, and any other method is a single point on those of r²SCAN+rVV10. The nearest checks against measurements follow, for r²SCAN+rVV10. The tetragonal phase's energy over the monoclinic's at 0 K, against the heats of that change in hot HfO2 and ZrO2: 28% too high on 2 values (mark 30%); the change is 98% off. This missed our marks. Whether the dopants with which one lab found a high remanent polarisation (Y, La, Sr, Ba, Nd, Sm and Er) favour polar over monoclinic HfO2, at 6.25%, more than those with a low one (Al, Ga, In, Mg, Co and Ni): 42 of 42 pairs go the right way. This met our marks. The order within either group wasn't tested. Which way HfO2's phases move with more Y, Sr, Ba, Mg or Ce, against experiment: 5 of 6 go the right way. This met our marks. The wrong one is Mg's."], "members": [{"member": "F", "r²SCAN+rVV10": 1.7, "r²SCAN": 5.2, "PBEsol": 3.3, "LDA": -9.5, "HSE06": 7.1}, {"member": "Cl", "r²SCAN+rVV10": 1.9, "r²SCAN": 5.2, "PBEsol": 4.3, "LDA": -9.5, "HSE06": 7.9}, {"member": "H", "r²SCAN+rVV10": -1.1, "r²SCAN": 0.3, "PBEsol": 0.5, "LDA": -13.2, "HSE06": 0.9}], "agreement": {"margin": 2.0, "all methods": {"on_each_member's_sign": {"agree": 0, "disagree": 2, "too_close_to_tell": 1}, "on_each_pair's_order": {"agree": 2, "disagree": 0, "too_close_to_tell": 1}}, "r²SCAN against r²SCAN+rVV10": {"on_each_member's_sign": {"agree": 0, "disagree": 0, "too_close_to_tell": 3}, "on_each_pair's_order": {"agree": 2, "disagree": 0, "too_close_to_tell": 1}, "mean_difference": 2.73, "mean_absolute_difference_as_percent_of_the_mean_size": null, "mean_absolute_difference_in_changes_between_members_as_percent_of_their_mean_size": null}, "PBEsol against r²SCAN+rVV10": {"on_each_member's_sign": {"agree": 0, "disagree": 0, "too_close_to_tell": 3}, "on_each_pair's_order": {"agree": 2, "disagree": 0, "too_close_to_tell": 1}, "mean_difference": 1.87, "mean_absolute_difference_as_percent_of_the_mean_size": null, "mean_absolute_difference_in_changes_between_members_as_percent_of_their_mean_size": null}, "LDA against r²SCAN+rVV10": {"on_each_member's_sign": {"agree": 0, "disagree": 0, "too_close_to_tell": 3}, "on_each_pair's_order": {"agree": 2, "disagree": 0, "too_close_to_tell": 1}, "mean_difference": -11.6, "mean_absolute_difference_as_percent_of_the_mean_size": null, "mean_absolute_difference_in_changes_between_members_as_percent_of_their_mean_size": null}, "HSE06 against r²SCAN+rVV10": {"on_each_member's_sign": {"agree": 0, "disagree": 0, "too_close_to_tell": 3}, "on_each_pair's_order": {"agree": 2, "disagree": 0, "too_close_to_tell": 1}, "mean_difference": 4.47, "mean_absolute_difference_as_percent_of_the_mean_size": null, "mean_absolute_difference_in_changes_between_members_as_percent_of_their_mean_size": null}}}, {"quantity": "the polar phase's gap, in eV", "methods_and_checks": ["DFT, from structures that the learned potential PET-MAD proposed. Each semilocal functional has its own relaxations, and any other method is a single point on those of r²SCAN+rVV10. The gap counts a defect's level. The nearest checks against measurements follow. The HSE06 gap, against a film of Hf0.5Zr0.5O2: 6% too high on 1 value (mark 10%). This met our marks."], "members": [{"member": "F", "r²SCAN+rVV10": 4.44, "r²SCAN": 4.46, "PBEsol": 3.91, "LDA": 3.91, "HSE06": 5.57}, {"member": "Cl", "r²SCAN+rVV10": 4.31, "r²SCAN": 4.33, "PBEsol": 3.79, "LDA": 3.78, "HSE06": 5.41}, {"member": "H", "r²SCAN+rVV10": 4.17, "r²SCAN": 4.18, "PBEsol": 3.67, "LDA": 3.69, "HSE06": 5.27}], "agreement": {"margin": 0.03, "all methods": {"on_each_member's_sign": {"agree": 3, "disagree": 0}, "on_each_pair's_order": {"agree": 3, "disagree": 0}}, "r²SCAN against r²SCAN+rVV10": {"on_each_member's_sign": {"agree": 3, "disagree": 0}, "on_each_pair's_order": {"agree": 3, "disagree": 0}, "mean_difference": 0.0167, "mean_absolute_difference_as_percent_of_the_mean_size": 0.4, "mean_absolute_difference_in_changes_between_members_as_percent_of_their_mean_size": 3.7}, "PBEsol against r²SCAN+rVV10": {"on_each_member's_sign": {"agree": 3, "disagree": 0}, "on_each_pair's_order": {"agree": 3, "disagree": 0}, "mean_difference": -0.517, "mean_absolute_difference_as_percent_of_the_mean_size": 12.0, "mean_absolute_difference_in_changes_between_members_as_percent_of_their_mean_size": 11.1}, "LDA against r²SCAN+rVV10": {"on_each_member's_sign": {"agree": 3, "disagree": 0}, "on_each_pair's_order": {"agree": 3, "disagree": 0}, "mean_difference": -0.513, "mean_absolute_difference_as_percent_of_the_mean_size": 11.9, "mean_absolute_difference_in_changes_between_members_as_percent_of_their_mean_size": 18.5}, "HSE06 against r²SCAN+rVV10": {"on_each_member's_sign": {"agree": 3, "disagree": 0}, "on_each_pair's_order": {"agree": 3, "disagree": 0}, "mean_difference": 1.11, "mean_absolute_difference_as_percent_of_the_mean_size": 25.8, "mean_absolute_difference_in_changes_between_members_as_percent_of_their_mean_size": 11.1}}}, {"quantity": "the barrier to uniform reversal by the tetragonal structure, in meV per formula unit", "methods_and_checks": ["DFT, from structures that the learned potential PET-MAD proposed. Each semilocal functional has its own relaxations, and any other method is a single point on those of r²SCAN+rVV10. A barrier is its top over the starting state, so it leaves out the larger climb from any lower structure on the way. Barriers have no measured values. The nearest checks against measurements follow, for r²SCAN+rVV10. The steepest slope of a uniform reversal's energy against its polarisation, on the route where it's least, against the coercive fields along c of (111) HfO2 films with Ce, Y or Zr: 7.7 times as large on 5 values (mark 50%). This missed our marks. Films switch by nuclei and moving walls."], "members": [{"member": "F", "r²SCAN+rVV10": 42.5, "r²SCAN": 41.9, "PBEsol": 41.7, "LDA": 41.8, "HSE06": 42.6}, {"member": "Cl", "note": "No value, as the reversed state relaxed to a structure nearer to the tetragonal phase."}, {"member": "H", "r²SCAN+rVV10": 45.5, "r²SCAN": 42.0, "PBEsol": 44.5, "LDA": 45.1, "HSE06": 40.2}], "agreement": {"margin": 2.0, "all methods": {"on_each_member's_sign": {"agree": 2, "disagree": 0}, "on_each_pair's_order": {"agree": 0, "disagree": 1}}, "r²SCAN against r²SCAN+rVV10": {"on_each_member's_sign": {"agree": 2, "disagree": 0}, "on_each_pair's_order": {"agree": 0, "disagree": 0, "too_close_to_tell": 1}, "mean_difference": -2.05, "mean_absolute_difference_as_percent_of_the_mean_size": 4.7, "mean_absolute_difference_in_changes_between_members_as_percent_of_their_mean_size": 96.7}, "PBEsol against r²SCAN+rVV10": {"on_each_member's_sign": {"agree": 2, "disagree": 0}, "on_each_pair's_order": {"agree": 1, "disagree": 0}, "mean_difference": -0.9, "mean_absolute_difference_as_percent_of_the_mean_size": 2.0, "mean_absolute_difference_in_changes_between_members_as_percent_of_their_mean_size": 6.7}, "LDA against r²SCAN+rVV10": {"on_each_member's_sign": {"agree": 2, "disagree": 0}, "on_each_pair's_order": {"agree": 1, "disagree": 0}, "mean_difference": -0.55, "mean_absolute_difference_as_percent_of_the_mean_size": 1.3, "mean_absolute_difference_in_changes_between_members_as_percent_of_their_mean_size": 10.0}, "HSE06 against r²SCAN+rVV10": {"on_each_member's_sign": {"agree": 2, "disagree": 0}, "on_each_pair's_order": {"agree": 0, "disagree": 1}, "mean_difference": -2.6, "mean_absolute_difference_as_percent_of_the_mean_size": 6.1, "mean_absolute_difference_in_changes_between_members_as_percent_of_their_mean_size": 180.0}}}, {"quantity": "the barrier to uniform reversal across the cation planes, in meV per formula unit", "methods_and_checks": ["DFT, from structures that the learned potential PET-MAD proposed. Each semilocal functional has its own relaxations, and any other method is a single point on those of r²SCAN+rVV10. A barrier is its top over the starting state, so it leaves out the larger climb from any lower structure on the way. Barriers have no measured values. The nearest checks against measurements follow, for r²SCAN+rVV10. The steepest slope of a uniform reversal's energy against its polarisation, on the route where it's least, against the coercive fields along c of (111) HfO2 films with Ce, Y or Zr: 7.7 times as large on 5 values (mark 50%). This missed our marks. Films switch by nuclei and moving walls."], "members": [{"member": "F", "r²SCAN+rVV10": 121.8, "r²SCAN": 136.1, "PBEsol": 123.9, "LDA": 119.0, "HSE06": 155.1}, {"member": "Cl", "r²SCAN+rVV10": 119.6, "r²SCAN": 136.7, "PBEsol": 123.2, "LDA": 114.4, "HSE06": 153.8}, {"member": "H", "r²SCAN+rVV10": 135.3, "r²SCAN": 149.4, "PBEsol": 133.9, "LDA": 125.4, "HSE06": 167.0}], "agreement": {"margin": 2.0, "all methods": {"on_each_member's_sign": {"agree": 3, "disagree": 0}, "on_each_pair's_order": {"agree": 2, "disagree": 0, "too_close_to_tell": 1}}, "r²SCAN against r²SCAN+rVV10": {"on_each_member's_sign": {"agree": 3, "disagree": 0}, "on_each_pair's_order": {"agree": 2, "disagree": 0, "too_close_to_tell": 1}, "mean_difference": 15.2, "mean_absolute_difference_as_percent_of_the_mean_size": 12.1, "mean_absolute_difference_in_changes_between_members_as_percent_of_their_mean_size": 19.1}, "PBEsol against r²SCAN+rVV10": {"on_each_member's_sign": {"agree": 3, "disagree": 0}, "on_each_pair's_order": {"agree": 2, "disagree": 0, "too_close_to_tell": 1}, "mean_difference": 1.43, "mean_absolute_difference_as_percent_of_the_mean_size": 1.9, "mean_absolute_difference_in_changes_between_members_as_percent_of_their_mean_size": 31.8}, "LDA against r²SCAN+rVV10": {"on_each_member's_sign": {"agree": 3, "disagree": 0}, "on_each_pair's_order": {"agree": 3, "disagree": 0}, "mean_difference": -5.97, "mean_absolute_difference_as_percent_of_the_mean_size": 4.8, "mean_absolute_difference_in_changes_between_members_as_percent_of_their_mean_size": 45.2}, "HSE06 against r²SCAN+rVV10": {"on_each_member's_sign": {"agree": 3, "disagree": 0}, "on_each_pair's_order": {"agree": 2, "disagree": 0, "too_close_to_tell": 1}, "mean_difference": 33.1, "mean_absolute_difference_as_percent_of_the_mean_size": 26.3, "mean_absolute_difference_in_changes_between_members_as_percent_of_their_mean_size": 15.9}}}, {"quantity": "the barrier on the lowest free path found, in meV per formula unit", "methods_and_checks": ["DFT, from structures that the learned potential PET-MAD proposed. Each semilocal functional has its own relaxations, and any other method is a single point on those of r²SCAN+rVV10. A barrier is its top over the starting state, so it leaves out the larger climb from any lower structure on the way. On a free path the rows of atoms needn't reverse in step, so its barrier depends on the cell's size. The main method is r²SCAN+rVV10. The other methods have only the saddle that is highest in the main one. Barriers have no measured values. The nearest checks against measurements follow, for r²SCAN+rVV10. The steepest slope of a uniform reversal's energy against its polarisation, on the route where it's least, against the coercive fields along c of (111) HfO2 films with Ce, Y or Zr: 7.7 times as large on 5 values (mark 50%). This missed our marks. Films switch by nuclei and moving walls."], "members": [{"member": "F", "r²SCAN+rVV10": 33.5, "r²SCAN": 31.2, "PBEsol": 35.0, "LDA": 35.5, "HSE06": 32.2}, {"member": "Cl", "note": "Not every route had a reversed state to search towards.", "r²SCAN+rVV10": 52.4, "r²SCAN": 61.5, "PBEsol": 50.6, "LDA": 46.2, "HSE06": 70.3}, {"member": "H", "r²SCAN+rVV10": 36.5, "r²SCAN": 33.2, "PBEsol": 35.2, "LDA": 36.0, "HSE06": 31.2}], "agreement": {"margin": 2.0, "all methods": {"on_each_member's_sign": {"agree": 3, "disagree": 0}, "on_each_pair's_order": {"agree": 2, "disagree": 0, "too_close_to_tell": 1}}, "r²SCAN against r²SCAN+rVV10": {"on_each_member's_sign": {"agree": 3, "disagree": 0}, "on_each_pair's_order": {"agree": 2, "disagree": 0, "too_close_to_tell": 1}, "mean_difference": 1.17, "mean_absolute_difference_as_percent_of_the_mean_size": 12.0, "mean_absolute_difference_in_changes_between_members_as_percent_of_their_mean_size": 65.6}, "PBEsol against r²SCAN+rVV10": {"on_each_member's_sign": {"agree": 3, "disagree": 0}, "on_each_pair's_order": {"agree": 2, "disagree": 0, "too_close_to_tell": 1}, "mean_difference": -0.533, "mean_absolute_difference_as_percent_of_the_mean_size": 3.8, "mean_absolute_difference_in_changes_between_members_as_percent_of_their_mean_size": 17.5}, "LDA against r²SCAN+rVV10": {"on_each_member's_sign": {"agree": 3, "disagree": 0}, "on_each_pair's_order": {"agree": 2, "disagree": 0, "too_close_to_tell": 1}, "mean_difference": -1.57, "mean_absolute_difference_as_percent_of_the_mean_size": 7.1, "mean_absolute_difference_in_changes_between_members_as_percent_of_their_mean_size": 43.4}, "HSE06 against r²SCAN+rVV10": {"on_each_member's_sign": {"agree": 3, "disagree": 0}, "on_each_pair's_order": {"agree": 2, "disagree": 0, "too_close_to_tell": 1}, "mean_difference": 3.77, "mean_absolute_difference_as_percent_of_the_mean_size": 20.0, "mean_absolute_difference_in_changes_between_members_as_percent_of_their_mean_size": 122.8}}}, {"quantity": "the polarisation that reverses by the tetragonal structure, in μC/cm²", "methods_and_checks": ["DFT, from structures that the learned potential PET-MAD proposed. Each semilocal functional has its own relaxations, and any other method is a single point on those of r²SCAN+rVV10. The nearest checks against measurements follow, for r²SCAN+rVV10. The polarisation by the tetragonal route, against spontaneous ones inferred from Y-doped HfO2 films: 12% off on 3 values (mark 20%). This met our marks. That polarisation, against √3 times the remanent one of (111) HfO2 films with Ce, Y or Zr: 2.1 times as large on 5 values (mark 20%); the changes are 46% off; 2 of 2 go the right way. This missed our marks. A remanent value counts only the part of a film that is polar and switches."], "members": [{"member": "F", "r²SCAN+rVV10": 44.3, "r²SCAN": 41.4, "PBEsol": 45.8, "LDA": 48.7}, {"member": "Cl", "note": "No value, as the reversed state relaxed to a structure nearer to the tetragonal phase."}, {"member": "H", "r²SCAN+rVV10": 48.0, "r²SCAN": 45.8, "PBEsol": 49.3, "LDA": 51.9}], "agreement": {"margin": 0.3, "all methods": {"on_each_member's_sign": {"agree": 2, "disagree": 0}, "on_each_pair's_order": {"agree": 1, "disagree": 0}}, "r²SCAN against r²SCAN+rVV10": {"on_each_member's_sign": {"agree": 2, "disagree": 0}, "on_each_pair's_order": {"agree": 1, "disagree": 0}, "mean_difference": -2.55, "mean_absolute_difference_as_percent_of_the_mean_size": 5.5, "mean_absolute_difference_in_changes_between_members_as_percent_of_their_mean_size": 18.9}, "PBEsol against r²SCAN+rVV10": {"on_each_member's_sign": {"agree": 2, "disagree": 0}, "on_each_pair's_order": {"agree": 1, "disagree": 0}, "mean_difference": 1.4, "mean_absolute_difference_as_percent_of_the_mean_size": 3.0, "mean_absolute_difference_in_changes_between_members_as_percent_of_their_mean_size": 5.4}, "LDA against r²SCAN+rVV10": {"on_each_member's_sign": {"agree": 2, "disagree": 0}, "on_each_pair's_order": {"agree": 1, "disagree": 0}, "mean_difference": 4.15, "mean_absolute_difference_as_percent_of_the_mean_size": 9.0, "mean_absolute_difference_in_changes_between_members_as_percent_of_their_mean_size": 13.5}}}, {"quantity": "the polarisation that reverses across the cation planes, in μC/cm²", "methods_and_checks": ["DFT, from structures that the learned potential PET-MAD proposed. Each semilocal functional has its own relaxations, and any other method is a single point on those of r²SCAN+rVV10. The nearest checks against measurements follow, for r²SCAN+rVV10. The polarisation by the tetragonal route, against spontaneous ones inferred from Y-doped HfO2 films: 12% off on 3 values (mark 20%). This met our marks. That polarisation, against √3 times the remanent one of (111) HfO2 films with Ce, Y or Zr: 2.1 times as large on 5 values (mark 20%); the changes are 46% off; 2 of 2 go the right way. This missed our marks. A remanent value counts only the part of a film that is polar and switches."], "members": [{"member": "F", "r²SCAN+rVV10": 71.5, "r²SCAN": 73.4, "PBEsol": 70.8, "LDA": 70.2}, {"member": "Cl", "r²SCAN+rVV10": 73.7, "r²SCAN": 76.2, "PBEsol": 73.0, "LDA": 71.7}, {"member": "H", "r²SCAN+rVV10": 73.4, "r²SCAN": 75.5, "PBEsol": 72.7, "LDA": 71.7}], "agreement": {"margin": 0.3, "all methods": {"on_each_member's_sign": {"agree": 3, "disagree": 0}, "on_each_pair's_order": {"agree": 2, "disagree": 0, "too_close_to_tell": 1}}, "r²SCAN against r²SCAN+rVV10": {"on_each_member's_sign": {"agree": 3, "disagree": 0}, "on_each_pair's_order": {"agree": 2, "disagree": 0, "too_close_to_tell": 1}, "mean_difference": 2.17, "mean_absolute_difference_as_percent_of_the_mean_size": 3.0, "mean_absolute_difference_in_changes_between_members_as_percent_of_their_mean_size": 27.3}, "PBEsol against r²SCAN+rVV10": {"on_each_member's_sign": {"agree": 3, "disagree": 0}, "on_each_pair's_order": {"agree": 2, "disagree": 0, "too_close_to_tell": 1}, "mean_difference": -0.7, "mean_absolute_difference_as_percent_of_the_mean_size": 1.0, "mean_absolute_difference_in_changes_between_members_as_percent_of_their_mean_size": 0.0}, "LDA against r²SCAN+rVV10": {"on_each_member's_sign": {"agree": 3, "disagree": 0}, "on_each_pair's_order": {"agree": 2, "disagree": 0, "too_close_to_tell": 1}, "mean_difference": -1.67, "mean_absolute_difference_as_percent_of_the_mean_size": 2.3, "mean_absolute_difference_in_changes_between_members_as_percent_of_their_mean_size": 31.8}}}]}